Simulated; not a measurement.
{"property": "core-level binding energies and their shifts (XPS)", "surface": "bare anatase TiO₂(101)", "species": "C4F6 (hexafluorobutadiene), adsorbed whole. 2 of its F are each bonded to 1 Ti of the surface.", "structure_from": "r²SCAN+rVV10 in our DFT code relaxed it, after a search with a learned potential. It's the lowest structure found in which the adsorbate stays whole, but the search also met a lower product of a reaction. In that functional it lies at -0.86 eV from the clean slab and the free adsorbate.", "series": ["Core levels after adsorption of the fluorocarbons on bare anatase TiO₂(101), changing the carbon frame", "Core levels after adsorption of C4F6 on bare oxides, changing the oxide"], "slab": "The slab was cut from the bulk crystal, with 4 corrugated layers, of which the lowest is held. Its back is bare and relaxed. Here its cell has 96 O, 48 Ti, 6 F and 4 C in all, on 1.16 nm², which makes 0.86 of the added species per nm².", "definition": "A binding energy is the energy that takes one electron out of that atom's core shell, with the other electrons relaxed and the nuclei held, as in the main line of an X-ray photoelectron spectrum (XPS). It counts from the clean face's vacuum level, with the substrate's own lines held where they are on the clean face, as spectra are aligned in practice. A measured spectrum counts from the sample's Fermi level, and so lies several eV lower, so it's the distances between the lines here, the substrate's included, that compare with one. A shift is this line less the other, so that a positive one is a higher binding energy. Its initial-state part is the change in the depth of the shell's Kohn–Sham level without a hole, and its final-state part is the rest, which is negative where the hole is better screened. Satellites, multiplets and vibrations are left out.", "method": "Plane-wave PAW DFT in VASP 6.6.1, in r²SCAN, HSE06 and PBEsol, all on that one structure, with a cutoff of 450 eV, real-space projectors, Gaussian smearing of 0.05 eV, the Γ point, and the Coulomb kernel cut off across the vacuum. The PAW files are O, Ti_sv, F and C. Each energy is the difference of two self-consistent total energies, with and without the hole (ΔSCF). The hole is spherical and has no spin, and the rest of the core is frozen. The runs have no spin. The electron leaves the slab. Our own classical correction turns the thin slab, with a hole in every cell, into a thick solid with one hole. It treats the hole as a charge in a layered dielectric (after Komsa and Pasquarello, Phys. Rev. Lett. 110, 095505, 2013), whose permittivity is the slab's own answer to a field in r²SCAN. With a hole the bands' fillings are held, with few or no empty bands, so VASP's warnings of too few bands and of their order are expected. The energy is minimised until a step gains under 3 meV, or for at most 16 steps (twice, if those still gain over 30), in PBEsol from the ground state's orbitals, and then in each other functional from the last one's. That aims at the state which grows out of the ground state, though where the hole pulls an empty level down, electrons can drift into it. Charges are Bader's, from critic2, and count the hole's own. They're only a rough guide to a shift, since a hole makes its atom's basin swell, and the border between two atoms of one element moves easily. So a species' gain of Bader electrons overstates what the hole draws from the slab, most of all where its atom is bonded to the surface. A bond here is a distance within about 0.4 Å of the sum of two covalent radii.", "scale": "The calculation gives only differences, so each functional is made to match one measured line of each element, which no shift depends on: F 1s at 694.31 eV in HF gas (as given by Beach, 1985); C 1s at 290.84 eV in CH4 gas (as given by Wang and Chong, 2025); Ti 2p3/2 at 453.8 eV from the Fermi level in titanium (as given by the X-Ray Data Booklet), with HSE06 made to match r²SCAN on TiCl4 gas instead; O 1s at 539.9 eV in H2O gas (as given by Ozaki et al., 2016). ", "known_errors": "Our lab check was on OH, water and small molecules on oxides, half of them on TiO₂. r²SCAN missed 14 measured shifts between two lines of one element in one sample by 0.30 eV on average, or 11% of their mean size (HSE06 by 0.31 eV and PBEsol by 0.29 eV), and by 1.1 at most, and had the right sign in 14 of the 14 of 0.2 eV or more. It missed 4 distances between lines of unlike elements by 0.34 eV on average, or 0.16% (HSE06 by 0.26 eV and PBEsol by 0.53 eV), and by 0.5 at most. That met our own marks. It had no case like this one, with such a species on this sort of substrate, so these values' errors may be larger. A transition metal's own line in a compound is less sure: r²SCAN missed 6 measured shifts of Ti, Cr, Fe and Co between gases by 0.45 eV on average, or 18% (HSE06 by 0.30 eV). The scale of Ti is set in a metallic crystal, and carries over to other materials less well. On such scales r²SCAN's binding energies of gases were off from measurements by -0.1 to +0.1 eV for Sn, -1.2 to -0.3 eV for Ti, -1.1 to -0.3 eV for Cr, +0.3 to +0.4 eV for Fe and +0.2 to +0.9 eV for Co (at most 0.3%), and no other element was tested. A distance between such a line and another element's has that error too, and shifts between like compounds should be surer. On the molecules by which we chose the PAW files, r²SCAN's shifts differed on average from those of all-electron PySCF, whose whole core relaxes, by 0.03 eV for F (3%; 8 molecules; 0.01 eV in the final-state part alone), 0.05 eV for C (1%; 10 molecules; 0.03 eV in the final-state part alone), 0.09 eV for Ti (3%; 3 molecules; 0.10 eV in the final-state part alone) and 0.03 eV for O (2%; 8 molecules; 0.05 eV in the final-state part alone). In tests on a few insulators and semiconductors, a line moved by 0.03 eV on average and 0.16 at most with the holes twice as far apart, at the same coverage (21 holes, in PBEsol); by 0.03 eV on average and 0.10 at most with a thicker slab (9 holes, in PBEsol); by 0.01 eV on average and 0.08 at most with a finer k-mesh (15 holes, in PBEsol); by 0.03 eV on average and 0.13 at most with a cutoff of 600 eV and exact projectors (9 holes, in r²SCAN). Between our thin slabs of one compound, the distance of the substrate's own lines from each other varies by up to about 0.4 eV (0.7 in SrTiO₃). No shift of a surface species from a free molecule was checked against measurements, and such a one also has the error of the face's vacuum level. The lines are for this coverage, and include the field of the species in the other cells. In three PBEsol tests outside metals, a quarter of the coverage moved a line by 0.14 to 0.37 eV, or 14 to 27% of the species' change to the vacuum level. A line also depends on its structure: bonds 0.02 Å shorter moved one molecule's Hf 4f by 0.22 eV.", "substrate": {"about": "Its own lines are of a hole on one atom near the clean slab's middle, which is only 6 Å under its outermost atoms, moved by their initial-state shifts to the mean of that element's atoms there.", "binding_energy_eV": {"Ti 2p3/2": {"r²SCAN": 463.4, "HSE06": 463.7, "PBEsol": 462.98}, "O 1s": {"r²SCAN": 535.58, "HSE06": 535.64, "PBEsol": 535.67}}, "electronic_permittivity_in_the_slab's_middle_in_r²SCAN": 5.3, "change_of_the_vacuum_level_from_the_clean_face's_in_r²SCAN_eV": -0.62}, "lines": [{"line": "F 1s", "atom": "F1", "which_is": "F in C4F6, bonded to C, and to Ti of the surface", "atoms_like_it_with_itself": 2, "bond_lengths_ang": {"C": [1.38], "surface Ti": [2.4]}, "height_over_the_clean_face's_outermost_heavy_atom_ang": 1.4, "binding_energy_eV": {"r²SCAN": 693.31, "HSE06": 693.4, "PBEsol": 693.19}, "shifts": [{"from": "free C4F6's F bonded to C (the mean of 2 such atoms, at 693.71 eV in r²SCAN)", "eV": {"r²SCAN": -0.4, "HSE06": -0.37, "PBEsol": -0.51}, "initial-state_part_in_r²SCAN_eV": 1.15, "final-state_part_in_r²SCAN_eV": -1.55}], "in_r²SCAN": {"bader_charge_without_and_with_the_hole_e": [-0.67, 0.03], "species'_gain_of_bader_electrons_with_the_hole": 0.08, "correction_for_the_hole's_images_already_included_eV": 3.6}}, {"line": "C 1s", "atom": "C2", "which_is": "C in C4F6, bonded to 2 C and F", "atoms_like_it_with_itself": 2, "bond_lengths_ang": {"C": [1.33, 1.43], "F": [1.38]}, "height_over_the_clean_face's_outermost_heavy_atom_ang": 2.1, "binding_energy_eV": {"r²SCAN": 293.51, "HSE06": 293.72, "PBEsol": 293.38}, "shifts": [{"from": "free C4F6's C bonded to 2 C and F", "eV": {"r²SCAN": -0.65, "HSE06": -0.61, "PBEsol": -0.71}, "initial-state_part_in_r²SCAN_eV": 0.6, "final-state_part_in_r²SCAN_eV": -1.25}], "in_r²SCAN": {"bader_charge_without_and_with_the_hole_e": [0.86, -0.57], "species'_gain_of_bader_electrons_with_the_hole": 0.11, "range_of_the_like_atoms'_initial-state_shifts_from_this_one_eV": [0.0, 0.12], "correction_for_the_hole's_images_already_included_eV": 3.68}}, {"line": "F 1s", "atom": "F3", "which_is": "F in C4F6, bonded to C", "atoms_like_it_with_itself": 4, "bond_lengths_ang": {"C": [1.3]}, "height_over_the_clean_face's_outermost_heavy_atom_ang": 3.1, "binding_energy_eV": {"r²SCAN": 694.48, "HSE06": 694.53, "PBEsol": 694.36}, "shifts": [{"from": "free C4F6's F bonded to C (the mean of 4 such atoms, at 694.78 eV in r²SCAN)", "eV": {"r²SCAN": -0.3, "HSE06": -0.3, "PBEsol": -0.39}, "initial-state_part_in_r²SCAN_eV": 0.67, "final-state_part_in_r²SCAN_eV": -0.97}], "in_r²SCAN": {"bader_charge_without_and_with_the_hole_e": [-0.65, 0.07], "species'_gain_of_bader_electrons_with_the_hole": 0.08, "range_of_the_like_atoms'_initial-state_shifts_from_this_one_eV": [-0.06, 0.05], "correction_for_the_hole's_images_already_included_eV": 3.79}}, {"line": "C 1s", "atom": "C4", "which_is": "C in C4F6, bonded to 2 F and C", "atoms_like_it_with_itself": 2, "bond_lengths_ang": {"F": [1.3, 1.3], "C": [1.33]}, "height_over_the_clean_face's_outermost_heavy_atom_ang": 2.5, "doubt": "Its energy was slow to settle, probably as electrons drifted into a level that the hole pulls down. So every functional's value may include some or all of that transfer, and a measured line may be split, or lie higher. ", "binding_energy_eV": {"r²SCAN": 295.86, "HSE06": 296.08, "PBEsol": 295.63}, "shifts": [{"from": "free C4F6's C bonded to 2 F and C", "eV": {"r²SCAN": -0.24, "HSE06": -0.19, "PBEsol": -0.33}, "initial-state_part_in_r²SCAN_eV": 0.84, "final-state_part_in_r²SCAN_eV": -1.08}], "in_r²SCAN": {"bader_charge_without_and_with_the_hole_e": [1.14, 0.34], "species'_gain_of_bader_electrons_with_the_hole": 0.11, "range_of_the_like_atoms'_initial-state_shifts_from_this_one_eV": [0.0, 0.05], "correction_for_the_hole's_images_already_included_eV": 3.68}}, {"line": "Ti 2p3/2", "atom": "Ti5", "which_is": "surface Ti bonded to 5 O, and to F of the species", "atoms_like_it_with_itself": 2, "bond_lengths_ang": {"O": [1.79, 1.83, 1.96, 1.97, 2.04], "species F": [2.42]}, "height_over_the_clean_face's_outermost_heavy_atom_ang": -0.8, "doubt": "Its energy was slow to settle, probably as electrons drifted into a level that the hole pulls down. So every functional's value may include some or all of that transfer, and a measured line may be split, or lie higher. ", "binding_energy_eV": {"r²SCAN": 463.31, "HSE06": 463.58, "PBEsol": 462.9}, "shifts": [{"from": "the substrate's own line", "eV": {"r²SCAN": -0.09, "HSE06": -0.12, "PBEsol": -0.08}, "initial-state_part_in_r²SCAN_eV": -0.31, "final-state_part_in_r²SCAN_eV": 0.22}], "in_r²SCAN": {"bader_charge_without_and_with_the_hole_e": [2.28, 2.08], "correction_for_the_hole's_images_already_included_eV": 3.1}}], "agreement_of_the_functionals": {"shifts_whose_sign_they_agree_on": 4, "shifts_whose_sign_they_disagree_on": 0, "other_shifts_within_0.1_eV_of_zero_in_one_or_more": 1, "their_mean_span": "0.11 eV, or 31% of the shifts' mean size"}, "clean_face's_top_atoms'_binding_energies_in_r²SCAN_eV": ["Ti bonded to 5 O, 0.9 Å deep: 463.26", "Ti bonded to 6 O, 1.4 Å deep: 463.46"], "structure": {"about": "In Å, with z along the outward normal. The atoms with lines are numbered, and the rest of the species and the slab's nearest atoms follow.", "cell_ang": [[11.325, 0.0, 0.0], [0.0, 10.247, 0.0], [0.0, 0.0, 27.0]], "atoms": ["F1 0.00 0.00 0.00", "C2 -1.13 -0.48 0.63", "F3 -2.05 -2.34 1.65", "C4 -1.07 -1.75 1.03", "Ti5 -3.66 0.80 -2.26", "F -3.41 2.27 1.47", "C -2.37 1.49 1.43", "F -1.39 1.93 2.17", "C -2.28 0.36 0.73", "F -3.41 0.00 0.01", "F -0.05 -2.53 0.85", "O -3.68 1.74 -3.78", "O -3.62 2.42 -1.42", "O -5.54 0.29 -2.07", "O -1.76 0.31 -2.15", "O -3.65 -1.15 -2.86", "Ti 0.14 0.80 -2.25", "O -1.77 -2.71 -1.46", "O 0.11 2.43 -1.42", "Ti -3.64 3.58 -2.84", "O 2.03 0.29 -2.07", "Ti -5.53 -1.55 -2.85", "Ti -1.76 -1.53 -2.89", "O 0.13 -1.15 -2.85", "O 2.02 -2.72 -1.43"]}, "run_times": ["the ground state of a slab in VASP, in PBEsol and then r²SCAN and then HSE06, with its answer to a field (154 atoms): 6,584 s on 16 vCPUs (AMD EPYC).", "a core hole of a slab in VASP, in PBEsol and then r²SCAN and then HSE06, 5 runs (154 atoms): 2,333 to 4,810 s each on 16 vCPUs (AMD EPYC, Intel Xeon)."]}